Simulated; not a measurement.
{"formula": "HfCo2Si2", "space_group": "I4/mmm", "property": "electron–phonon coupling and superconductivity", "method": {"name": "Harmonic phonons and their coupling to the electrons by linear response in r²SCAN, without spin–orbit coupling, and then the isotropic Eliashberg equations, with an assumed μ* of 0.13, the conventional value (arXiv:cond-mat/9604124), which we take at the phonons' root mean square energy", "program": "dft", "known_error": "In our tests on 39 superconductors it gave 0.3 to 5.5 times the measured transition temperature, and typically 1.3 times, on 20 its λ was typically 1.5 times the value inferred from experiment, and a few metals that hardly superconduct, or don't, got transitions of up to 12 K."}, "notes": ["The mesh of phonons stands for a supercell 11 Å wide. The electrons' smearing of 0.4 eV, with which the phonons were calculated, can hide a weak charge-density wave. For the sums over the Fermi surface, the phonons and their coupling were interpolated onto a much denser mesh.", "A transition temperature of zero means that none was found down to 0.1 K."], "caution": "Some of these results are doubtful; see the notes after them.", "structure": {"cell": {"a": 3.7, "c": 9.545}, "sites": [["Hf", "2a", 0, 0, 0], ["Co", "4d", 0, 0.5, 0.25], ["Si", "4e", 0, 0, 0.3782]], "relaxed_in": "r²SCAN", "starting_structure": "a calculated one from the Materials Project"}, "values": {"electron_phonon_coupling_lambda": 0.22, "lambda_by_the_element_that_moves": {"Hf": 0.09, "Co": 0.08, "Si": 0.06}, "three_lowest_branches_share_of_lambda_percent": 39, "most_strongly_coupled_share_of_the_zone_that_gives_half_of_lambda_percent": 44, "superconducting_temperature_K": 0.0, "superconducting_temperature_at_other_mu_star_K": {"0.10": 0, "0.16": 0}, "superconducting_temperature_anisotropic_K": 0.0, "sommerfeld_coefficient_with_phonon_enhancement_mJ_per_K2_per_mol_of_formula_units": 5.7, "states_of_both_spins_at_fermi_level_per_eV_per_atom": 0.4, "plasma_energy_eV": 4.5, "root_mean_square_fermi_speed_1e6_m_per_s": 0.51, "coupling_weighted_logarithmic_mean_phonon_energy_meV": 22, "coupling_weighted_root_mean_square_phonon_energy_meV": 30, "lambda_times_mean_square_phonon_energy_meV2": 200, "phonon_energy_below_which_half_of_lambda_lies_meV": 19, "highest_phonon_energy_meV": 66}, "ground_state": {"method": "r²SCAN", "program": "dft", "energy_above_hull_meV_per_atom": 0, "magnetic_order": "none"}, "notes_on_the_results": {"notes": ["With an eighth of the points on the mesh for the Fermi surface, λ comes out 2% lower. The full mesh's density of states is within 3% of the converged one. The phonons' own mesh wasn't refined. The phonons were calculated directly at none of the wavevectors that would double the primitive cell, so an instability there could be missed."]}, "run_times": {"this_property": ["r²SCAN single point, 2 runs (5 atoms): 4 s (147 k-points) and 11 s (1,600 k-points) on 4 vCPUs (Intel Xeon).", "r²SCAN relaxation (5 atoms, 576 k-points, 3 steps): 16 s on 4 vCPUs (Intel Xeon).", "r²SCAN DFPT electron–phonon coupling with its ground state, Boltzmann resistivity and Eliashberg equations (5 atoms, 9×9×9 k-mesh, 3×3×3 q-mesh, 22×22×22 fine k- and q-mesh): 12 min on 60 vCPUs (Intel Xeon).", "Together these used 12 vCPU-hours."]}}